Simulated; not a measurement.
{"formula": "Ca4Zn3Ga", "space_group": "R-3m", "property": "orbital make-up of the electronic states", "method": {"name": "r²SCAN, with Löwdin's projections of the states", "program": "our DFT code", "known_error": "In our tests on 61 crystals, our DFT code and VASP agreed within 0.05 eV on a centre and 1 point on a share nine times in ten, but another choice of orbitals often changes a share by 10 to 60% of itself, and typically moves a centre by 0.1 eV, or by 0.3 for an early metal's d and 0.7 for a metal's p."}, "notes": ["Our DFT code projects the states on free atoms' orbitals, made orthogonal by Löwdin's method, and our own script averages over energy, so counts and shares are approximate.", "A shell's centre is the mean energy of the middle 80% of its filled states, over all its element's atoms, and its marks are the means around their 10% and 90% points. Its count includes its share of the bonds, so a formally empty shell has one too.", "In our tests against measurement (in arXiv:1505.05245 and arXiv:2007.11150), r²SCAN put the d states of Zn and Cd 1.6 to 3.2 eV too high.", "Energies are from the Fermi level, and states are counted down to −17 eV. A shell may have gaps between its marks, so its centre is a mean and needn't be a level. Weight in a distant band can pull a mark far out, and the centre too.", "Densities of states are of both spins, and are converged to about 5%, except beside narrow peaks and in dips. Those at the Fermi level are averaged over about 0.1 eV, so beside a steep edge they take in its tail.", "The rest of the states lies in shells that aren't named, such as most elements' outer s, or in no orbital, as between the atoms. Most metals' empty p shells aren't projected on, so their neighbours' counts and shares take in part of that weight.", "The empty d shell of Ca is projected on for the shares, and not for the counts.", "The d shell of Ca is wide enough to take in part of the neighbours' states, so its weight at the Fermi level can be too high."], "structure": {"cell": {"a": 5.16, "c": 25.363}, "sites": [["Ca", "6c", 0, 0, 0.1255], ["Ca", "6c", 0, 0, 0.3755], ["Zn", "3a", 0, 0, 0], ["Zn", "6c", 0, 0, 0.2508], ["Ga", "3b", 0, 0, 0.5]], "relaxed_in": "r²SCAN", "starting_structure": "a calculated one from the Alexandria database"}, "values": {"filled_shells": {"Zn 3d": {"electrons_per_atom": 10.0, "centre_eV": -7.2, "lower_mark_eV": -7.3, "upper_mark_eV": -7.1}, "Ga 4s": {"electrons_per_atom": 1.7, "centre_eV": -5.75, "lower_mark_eV": -6.9, "upper_mark_eV": -3.2}, "Ga 4p": {"electrons_per_atom": 3.5, "centre_eV": -1.25, "lower_mark_eV": -3.5, "upper_mark_eV": -0.4}}, "states_at_the_fermi_level_per_eV_per_atom": 0.65, "mean_states_per_eV_per_atom_in_ranges_from_the_fermi_level": {"−1.5 to 0 eV": 0.6, "−0.3 to 0 eV": 0.62, "0 to 0.3 eV": 0.56, "0 to 1.5 eV": 0.46}, "shares_at_the_fermi_level_percent": {"Ca 3d": 48, "Ga 4p": 13, "the rest": 39}, "states_at_the_fermi_level_per_eV_per_atom_of_its_element": {"Ca 3d": 0.62, "Zn 3d": 0.006, "Ga 4s": 0.025, "Ga 4p": 0.66}}, "ground_state": {"method": "r²SCAN", "program": "our DFT code", "energy_above_hull_meV_per_atom": 39, "magnetic_order": "none"}, "notes_on_the_results": {"notes": ["Within 1.5 eV of the Fermi level the density of states, per eV and atom and averaged over about 0.1 eV, is highest (1.00) at −0.85 eV. It stays above half of that from −1.13 to −0.48 eV. Within 1.5 eV of the Fermi level it is lowest (0.30) at the lower end of that range."]}, "run_times": {"this_property": ["Our DFT code, r²SCAN single point with density of states, 2 runs (8 atoms, 8×8×8 k-mesh, 15×15×15 k-mesh for the density of states): 21 to 25 s each on 16 vCPUs (AMD EPYC).", "Of these, the runs added for the analysis of the shells (methods run: r²SCAN) used 5.6 vCPU-minutes.", "Of these, the runs added for the analysis of the Fermi level (methods run: r²SCAN) used 6.7 vCPU-minutes.", "A calculation may also rest on runs that weren't added for it."]}}